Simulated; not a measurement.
{"formula": "TiCr5", "space_group": "Cmmm", "property": "Bader charges", "method": {"name": "r²SCAN, with Bader's analysis of the density", "program": "our DFT code", "known_error": "In our tests on over 100 crystals, our DFT code's and VASP's mean charges of an element differed by 0.01 e in the median, and by about 0.3 e at most, in perchlorates, where our DFT code's match a calculation with all the electrons."}, "notes": ["Sites are numbered by element in the order of the structure's list, and are given only where an element's atoms differ by 0.05 e or more.", "A Bader charge is not an oxidation state: in a salt it's usually smaller, and in an alloy it also counts how the atoms share the space.", "Our own script averages the atoms' charges, and gives any maximum of the density on a bond between two like atoms of a non-metal or metalloid to those atoms.", "Electrons between the atoms, as in an electride, count as an atom's unless the density has a maximum there.", "The remaining notes are on the crystal's structure and ground state.", "r²SCAN puts the magnetic metals Cr, Fe and Co too low in energy beside many of their compounds, so one that has been made can seem unstable, most of all where that element is among its competing phases.", "r²SCAN can give a metal moments that are too large, or that the real one lacks, and can choose the wrong order.", "r²SCAN's large moments on Cr made several metals' volumes over 5% too large in our tests."], "structure": {"cell": {"a": 4.267, "b": 12.791, "c": 2.992}, "sites": [["Ti", "2a", 0, 0, 0], ["Cr", "2c", 0.5, 0, 0.5], ["Cr", "4i", 0, 0.334, 0], ["Cr", "4j", 0, 0.1714, 0.5]], "relaxed_in": "r²SCAN", "starting_structure": "a calculated one from the Alexandria database"}, "values": {"mean_charges_e": {"Ti": 1.01, "Cr": -0.2}, "charges_of_unlike_sites_e": {"Cr1": -0.44, "Cr2": -0.08, "Cr3": -0.2}, "mean_basin_volumes_Å3": {"Ti": 10.8, "Cr": 14.2}}, "ground_state": {"method": "r²SCAN", "program": "our DFT code", "energy_above_hull_meV_per_atom": 67, "magnetic_order": "ferrimagnetic"}, "run_times": {"this_property": ["Our DFT code, r²SCAN single point with Bader charges (6 atoms, 1,080 k-points, spin-polarised): 79 s on 4 vCPUs (AMD EPYC)."]}}